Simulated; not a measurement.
{"formula": "Fr2NaNpCl6", "space_group": "Fm-3m", "property": "band gap", "method": {"name": "HSE06, without phonons or spin–orbit coupling", "program": "our DFT code", "known_error": "We have no test on such magnets, and in our tests on four magnetic dioxides of actinides HSE06 missed the measured gap by 0.3 eV on average."}, "notes": ["The least direct gap is taken within one spin.", "Spin–orbit coupling, which is left out, splits a partly filled f shell, and may change this gap markedly.", "The remaining notes are on the crystal's structure and ground state.", "Nearly all the compounds of Fr from which the hull is built are copies of like elements' compounds, so a missing competing phase is likelier than usual.", "A partly filled 5f shell has several states in r²SCAN, and a calculation can end in one that is up to 0.1 eV per atom above the lowest, with another gap and another ranking of the magnetic orders.", "The ground state's moments on neptunium are the spins alone, without the orbital moments that spin–orbit coupling brings. The real moments on neptunium, and their order, may be quite different, or they may vanish.", "r²SCAN puts the filled 5f levels of neptunium too high and the empty ones too low, so the real gap may be much wider than r²SCAN's, as it was by 1.5 to 2 eV in our tests of three dioxides.", "r²SCAN+rVV10 can choose the wrong magnetic order, or give one to a crystal that really has none."], "caution": "The crystal's structure or ground state is in some doubt; see the notes after the results.", "values": {"band_gap_eV": 3.75, "gap_type": "indirect, but nearly direct", "valence_top_at": "Γ", "conduction_bottom_at": "L", "least_direct_gap_eV": 3.77, "least_direct_gap_at": "Γ", "band_gap_with_spin_orbit_eV": null}, "structure": {"cell": {"a": 10.87}, "sites": [["Fr", "8c", 0.25, 0.25, 0.25], ["Na", "4a", 0, 0, 0], ["Np", "4b", 0.5, 0.5, 0.5], ["Cl", "24e", 0.2495, 0, 0]], "relaxed_in": "r²SCAN+rVV10", "starting_structure": "a guess, made by putting other elements into another crystal's structure, with its cell estimated from like compounds, by learned potentials and a fit to DFT's volumes"}, "ground_state": {"method": "r²SCAN+rVV10", "program": "our DFT code", "energy_above_hull_meV_per_atom": 0, "band_gap_eV": 1.91, "band_gap_with_spin_orbit_eV": 1.71, "magnetic_order": "ferromagnetic", "kind_of_order_is_decided_in_this_method": false}, "repeats": [{"of": "relaxation and ground state", "report": ["Where the record gives no value, any figure that this repeat has for it isn't a value either.", "VASP relaxed Fr₂NaNpCl₆ again in r²SCAN+rVV10, from our DFT code's structure but with its own starting spins, with VASP's own PAW files and energies of the elements. Our DFT code's values are in brackets.", "It has space group Fm-3m, with a = 10.836 Å (10.870 Å), and no atom shifted by more than 0.008 Å within the cell.", "Formation energy: −2.320 eV per atom (−2.383).", "Volume: 31.81 Å³ per atom (32.11).", "Gap in HSE06: 3.13 eV (3.75).", "Gap in r²SCAN+rVV10: 0.53 eV (1.91).", "Net moment: 4.00 μB per formula unit (4.00).", "Largest site moment: 3.67 μB (3.66).", "In r²SCAN the two codes' formation energies differed by 0.02 to 0.12 eV per atom in over a third of the compounds of Ce and U to Cm that were tested. The cause may lie in their PAW files, or in f electrons that settle in different orbitals, which neither code searches for.", "Magnetism: undecided, since the lowest states are too close to rank with confidence. One has opposed spins and no net moment, and the results here are for another, which is ferromagnetic, with a net moment of 4.00 μB per formula unit (μ₀M = 0.147 T). The moments within atomic spheres, whose radii are about 0.4 of each atom's shortest bond and so grow with it, are Np 3.67 μB. The spins lie 7.7 Å or more apart and hardly couple, so they would be paramagnetic at all but the lowest temperatures.", "This is the lowest state found from three collinear starts. On the structure relaxed from parallel spins, rougher runs with fewer k-points give the states these energies in meV per Np, by the share of Np–Np pairs that are opposed: half at 7.66 Å, −0.3; parallel, 0; 2/3 at 7.66 Å, +0.4. With the full k-points, and relaxed only where that promised a gain, the best other state lies within 0.1 meV per Np of it."], "run_times": {"this_calculation": ["The learned potential PET-OMat, finite-difference Hessian to precondition DFT's relaxation (10 atoms): 9 s on 4 vCPUs (Intel Xeon)."]}}], "notes_on_the_results": {"notes": ["Both edges belong to the majority spin.", "HSE06 with spin–orbit coupling isn't set up here for magnets. The change that the coupling makes in r²SCAN+rVV10 would leave a gap of 3.56 eV, but what it does to this partly filled shell there needn't hold in HSE06.", "The remaining notes are on the crystal's structure and ground state.", "The magnetic order is undecided, since the lowest states are too close to rank with confidence.", "A distortion to a lower symmetry strains the crystal by up to 0.8% and shifts atoms by up to 0.02 Å, which is averaged out in the structure that is given."]}, "run_times": {"this_property": ["Our DFT code, HSE06 single point with band energies, with its SCF unconverged (10 atoms, 3×3×3 k-mesh, bands at 6 k-points, spin-polarised): 35 s on 32 vCPUs (Intel Xeon).", "Our DFT code, HSE06 single point with band energies, 2 runs (10 atoms, 3×3×3 k-mesh, bands at 6 k-points, spin-polarised): 5.3 min each on 32 vCPUs (Intel Xeon).", "Our DFT code, PBEsol+U single point, 3 runs (10 atoms, 2×2×2 k-mesh, spin-polarised): 9 to 60 s each on 4 vCPUs (Intel Xeon), summing to 84 s.", "Our DFT code, PBEsol+U search for the lowest filling of the orbitals (10 atoms, 2×2×2 k-mesh, spin-polarised, light settings): 37 s on 4 vCPUs (Intel Xeon).", "Together these used 6.1 vCPU-hours."]}}